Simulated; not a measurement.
{"reaction": "[La(HO₂)₂(H₂O)₅]⁺ ⇌ [La(HO₂)₂(OH)(H₂O)₃] + H₂O + H⁺", "what": "Loss of a proton from La(III) with 2 × peroxide, at a net charge of +1", "ligand": {"name": "peroxide", "as_a_neutral_molecule": "H₂O₂", "SMILES_without_its_movable_protons,_and_with_its_donors_numbered": "[O-:1][O-:2]"}, "about": "An equilibrium in water at 25 °C and infinite dilution, of the sort that decides what wet etches, cleans and polishes dissolve and keep in solution. A complex here has one central atom, and is given in its lowest form found, with whatever number of bound waters that has. Ions and ligands are crossed to fill series, so many of these species would really precipitate, polymerise or react further, or form too slowly to be seen, and none of that is considered.", "series": ["Loss of a proton from M(III) with 2 × peroxide, at a net charge of +1", "Loss of a proton from La(III) with 2 × L, at a net charge of +1", "Loss of a proton from La(III) with n × peroxide, at a net charge of +3 − n", "Loss of a proton from La(III) with 2 × peroxide, at a net charge of q"], "method": {"solvent": "There are two models of the water, both inside a continuum. The fuller one gives each solute 12 explicit outer waters, beyond any that are bound to its centre. The other has no outer waters. The continuum has no hydrogen bonds, and hydrates small or highly charged ions too weakly, so without outer waters a reaction that neutralises charge is often too favourable by many powers of ten.", "structures": "The learned potential OrbMol-v2, with a cheap continuum and corrections from DFT, searched the number of bound waters, the donors, the protons' places, the shape and the conformation. The lowest forms were then relaxed in B3LYP-D4 by PySCF, in C-PCM water with SMD's radii, with def2-SVP on H to F, def2-TZVP on heavier atoms (less the main groups' f functions), and diffuse functions on N, chalcogens and halogens. They were ranked by their free energy in ωB97M-V, the main method, less 8 kJ/mol for each bound water, which is our estimate of its gain from outer waters. The lowest was given outer waters, as were any close second and any likely form with one or two more bound waters, which may last only among outer ones. The lowest of those was then taken, by that method and the potential's vibrations, or by DFT's own where those were in doubt. It's used in every method. The model with no outer waters uses the form from which that cluster was begun, which needn't be its own lowest. Except under its clusters, a species is described below as it is with no outer waters.", "outer_waters": "The learned potential searched about 250 arrangements of the outer waters on that form, and B3LYP-D4 relaxed the whole of the likeliest cluster in which the solute keeps its protons and ligands. Its vibrations are from one-sided differences of DFT's forces, less the potential's estimate of their anharmonic error. A solute X has the chemical potential of X(H₂O)₁₂, less that of (H₂O)₁₂ at a twelfth of the liquid's concentration. One minimum so stands for the liquid's many arrangements. Bound waters may come off as it relaxes, which leaves more than 12 outer ones, and those further ones are subtracted at water's own chemical potential. The solute's conformation isn't searched again among the waters, so it may keep an inner hydrogen bond that they would really open. A free ligand, or an ion with only water's ligands, usually has the mean of two or three independent searches. Any CCSD(T) value with outer waters is ωB97M-V's, plus what CCSD(T) changes in the reaction without them, in which each proton is for this counted as H₃O⁺ less H₂O. There is none if a species has another form among the waters.", "free_energies": "All methods share the terms for nuclear motion: a rigid rotor with B3LYP-D4's unscaled harmonic vibrations, from differences of its forces, with Grimme's free-rotor entropy for modes under about 100 cm⁻¹. Small imaginary wavenumbers, which waters' nearly free turns often give, count as real. The terms include the spin's multiplicity and the symmetry number, which for a complex and its clusters is that of its donors on the nearest ideal polyhedron, halved if it's chiral and its ligand isn't. A linear complex has the whole molecule's, if that is larger. Other forms, conformers and orbital degeneracy aren't counted. Solutes are at 1 mol/L, and water is the pure liquid.", "stand_ins": "So it searched again, with a closed-shell element standing in for the centre, for the forms and outer waters of [La(HO₂)₂(H₂O)₅]⁺, and for the forms and outer waters of [La(HO₂)₂(OH)(H₂O)₃]. DFT relaxed both results with the real element, and the second was taken if it was clearly lower or a new form.", "energies": "Final energies are single points by PySCF, in the def2-TZVPD basis with density fitting, in SMD's continuum of water at 25 °C, with SMD18's radii for Br and I and at least 2 Å for each metal. Elements past Kr have def2's scalar-relativistic core potentials, and there is no other relativity, no spin–orbit coupling and no counterpoise correction. The second continuum is C-PCM, with 1.2 times the van der Waals radii (1.32 Å for H, and at least 2.4 Å for metals) and no surface tensions. The values in a vacuum are on the same structures. There most ions with two or more negative charges don't bind their last electrons, which only the basis holds in.", "water": "With outer waters, a water molecule's chemical potential is the step from (H₂O)₁₂ to (H₂O)₁₃, by the means of about 16 searches of each. Without them, it's that of one molecule in the continuum, at 55.34 mol/L.", "protons": "With outer waters, the proton's chemical potential is calculated, as the step from (H₂O)₁₂ to H⁺(H₂O)₁₂. Without them it isn't calculated: its hydration free energy is −1112.5 kJ/mol, which Tissandier and colleagues derived from measurements (as given by Kelly, Cramer and Truhlar, J. Phys. Chem. B 111, 408).", "properties": "Charges, spins and Wiberg's bond orders are of ωB97M-V's orbitals in SMD, in intrinsic atomic orbitals that are built on the free atoms' Hartree–Fock orbitals. The frontier levels are that calculation's too, where the lowest empty one is often a diffuse state, and the dipole is about the centre of mass.", "tests": "Of 464 species that were searched again with twice the starts, 13 came out over 14 kJ/mol lower with outer waters, which is 2.5 powers of ten in a constant, and 13 as much higher. The largest fall was 25 kJ/mol. Of 925 searches of outer waters on ions that had several, 1 ended over 25 kJ/mol above their middle one, or the lower of two. Such a stray is left out, but wouldn't be noticed in a complex with a ligand, which nearly always has only one. In 189 reactions with no outer waters, ωB97M-V/def2-QZVPPD was 2.9 kJ/mol from the main method on average (4.2% of their free energies' mean size). In 189 reactions with no outer waters, ωB97M-V by Psi4 was 0.9 kJ/mol from the main method on average (1.3% of their free energies' mean size).", "runs": "The runs below include those on rival forms, whose warnings needn't apply to the forms that are used."}, "results": [{"model": "with 12 outer waters", "equation": "[La(HO₂)₂(H₂O)₅]⁺ ⇌ [La(HO₂)₂(OH)(H₂O)₃] + H₂O + H⁺", "known_error": "Against 183 pKa values of complexes and oxoacids that were measured, or follow from measured constants, ωB97M-V's values with 12 outer waters were 1.6 powers of ten off on average (26% of their mean size), with a mean error of −0.3. The other methods' average misses were: PBE0-D3(BJ) 2.2, r²SCAN-D4 2.6, CCSD(T) 2.1 (on 81). Between like-charged cases that differ only in the ion or the ligand, the 1548 changes were off by 55% of their measured mean size, and 90% of the 1221 of a power of ten or more had the right sign. Within one oxidation state, the 563 changes were off by 80% of their measured mean size, and 85% of the 362 of a power of ten or more had the right sign. The check of ωB97M-V, whose marks were 2 powers of ten, 50% and 85%, was missed. For the 50 with this case's charges, the mean error was −0.1, with a standard deviation of 2.5. Too few have this ion or this ligand to give an error for those.", "scatter": "Independent searches of one solute's outer waters scatter by about 6 kJ/mol, which here is a standard deviation of about 1.4 in the value.", "pKa": {"ωB97M-V": 12.6, "PBE0-D3(BJ)": 9.3, "r²SCAN-D4": 10.2}, "agreement": "The 3 methods agree in sign, and span 3.3, or 26% of ωB97M-V's value. They share the structures and the model of the water, whose errors aren't in that spread."}, {"model": "with no outer waters", "equation": "[La(HO₂)₂(H₂O)₅]⁺ ⇌ [La(HO₂)₂(OH)(H₂O)₃] + H₂O + H⁺", "known_error": "Against 184 pKa values of complexes and oxoacids that were measured, or follow from measured constants, ωB97M-V's values with no outer waters were 3.7 powers of ten off on average (61% of their mean size), with a mean error of −1.6. The other methods' average misses were: PBE0-D3(BJ) 3.7, r²SCAN-D4 3.6, LC-ωPBE-D3(BJ) 3.8, CCSD(T) 4.3 (on 98). Between like-charged cases that differ only in the ion or the ligand, the 1583 changes were off by 91% of their measured mean size, and 87% of the 1256 of a power of ten or more had the right sign. Within one oxidation state, the 564 changes were off by 118% of their measured mean size, and 85% of the 363 of a power of ten or more had the right sign. The check of ωB97M-V, whose marks were 2 powers of ten, 50% and 85%, was missed. For the 50 with this case's charges, the mean error was −2.6, with a standard deviation of 3.1. Too few have this ion or this ligand to give an error for those.", "pKa": {"ωB97M-V": 13.0, "PBE0-D3(BJ)": 13.9, "r²SCAN-D4": 13.8, "LC-ωPBE-D3(BJ)": 14.7}, "agreement": "The 4 methods agree in sign, and span 1.7, or 13% of ωB97M-V's value. They share the structures and the model of the water, whose errors aren't in that spread.", "in_another_continuum": {"ωB97M-V in C-PCM": 13.7}}], "free_energy's_parts_kJ_per_mol": {"ωB97M-V energy in a vacuum": 1044.8, "ωB97M-V SMD solvation": 217.2, "the protons' cited hydration": -1112.5, "B3LYP-D4 nuclear motion, with spin and symmetry": -75.1, "total with no outer waters": 74.4, "ωB97M-V change to the model with outer waters": -2.7, "total with 12 outer waters": 71.7}, "species": [{"species": "[La(HO₂)₂(H₂O)₅]⁺", "spin": "singlet", "coordination_number": 9, "shape": "distorted tricapped trigonal prismatic", "bonds_to_the_centre": [{"donor": "O of HO₂", "B3LYP-D4_lengths_Å": [2.426, 2.467], "ωB97M-V_bond_orders": [0.44, 0.37]}, {"donor": "OH of HO₂", "B3LYP-D4_lengths_Å": [2.63, 2.684], "ωB97M-V_bond_orders": [0.22, 0.19]}, {"donor": "H₂O", "B3LYP-D4_lengths_Å": [2.66, 2.665, 2.668, 2.688, 2.76], "ωB97M-V_bond_orders": [0.24, 0.24, 0.24, 0.23, 0.2]}], "ωB97M-V_charges_e": {"La": 1.67, "HO₂, on average": -0.63, "H₂O, on average": 0.12}, "the_ligands'_movable_protons_are_on": {"O, bound to the centre": 2}, "most_positive_proton": {"on": "O", "ωB97M-V_charge_e": 0.426, "B3LYP-D4_bond_length_Å": 0.97}, "ωB97M-V_levels_eV": {"highest filled": -9.378, "lowest empty": 0.376}, "ωB97M-V_dipole_D": 17.18, "ωB97M-V_SMD_solvation_energy_kJ_per_mol": -508.0, "B3LYP-D4_zero_point_energy_kJ_per_mol": 391.9, "symmetry_number": 0.5, "searched": {"relaxations by the learned potential": 1056, "constitutions ranked by DFT": 182, "forms that DFT began to relax": 31}, "other_forms": [{"form": "[La(HO₂)₂(H₂O)₄]⁺", "spin": "singlet", "shape": "dodecahedral", "donors": {"O of HO₂": 2, "OH of HO₂": 2, "H₂O": 4}, "the_ligands'_movable_protons_are_on": {"O, bound to the centre": 2}, "free_energy_above_it_with_no_outer_waters_kJ_per_mol": {"ωB97M-V": -5.4, "PBE0-D3(BJ)": -8.4, "r²SCAN-D4": -2.2, "LC-ωPBE-D3(BJ)": -9.9}}, {"form": "[La(HO₂)₂(H₂O)₆]⁺", "spin": "singlet", "shape": "capped square antiprismatic", "donors": {"O of HO₂": 2, "OH of HO₂": 1, "H₂O": 6}, "the_ligands'_movable_protons_are_on": {"O": 1, "O, bound to the centre": 1}, "free_energy_above_it_with_no_outer_waters_kJ_per_mol": {"ωB97M-V": 18.3, "PBE0-D3(BJ)": 18.6, "r²SCAN-D4": 15.7, "LC-ωPBE-D3(BJ)": 22.2}}], "B3LYP-D4_harmonic_wavenumbers_cm⁻¹": "57i 43 54 60 65 72 79 83 89 91 96 99 101 107 108 111 114 172 193 199 206 211 224 227 240 242 261 287 296 332 339 344 346 352 356 390 413 432 733 879 887 1246 1257 1568 1568 1568 1574 1596 3470 3727 3734 3761 3761 3762 3763 3814 3839 3839 3839 3841", "B3LYP-D4_atoms_Å": "La 0.000 0.000 0.000; O 0.611 2.384 0.180; O 1.766 1.812 0.897; O 0.769 -1.270 1.919; O 1.626 -1.870 0.880; O -2.271 -1.240 0.637; O -1.172 1.478 2.016; O -1.948 1.321 -1.298; O 1.895 0.253 -1.849; O -0.696 -1.615 -2.006; H -2.700 -0.907 1.441; H 0.003 -2.184 -2.365; H -1.770 2.267 -1.414; H -2.112 1.670 1.879; H 1.938 -0.462 -2.504; H 2.492 1.896 0.254; H -1.081 -1.172 -2.779; H -0.686 2.200 1.554; H 2.509 -1.508 1.072; H 1.868 1.071 -2.370; H -2.821 1.282 -0.878; H -2.972 -1.257 -0.034", "forms_compared_with_outer_waters": {"about": "Each is from its own search, and as DFT left it. Their free energies are by ωB97M-V and the learned potential's vibrations, and are unsure by about 10 kJ/mol. ", "forms": [{"form": "[La(HO₂)₂(H₂O)₅]⁺", "spin": "singlet", "shape": "tricapped trigonal prismatic", "donors": {"O of HO₂": 2, "OH of HO₂": 2, "H₂O": 5}, "the_ligands'_movable_protons_are_on": {"O, bound to the centre": 2}, "free_energy_kJ_per_mol": 0}, {"form": "[La(HO₂)₂(H₂O)₄]⁺", "spin": "singlet", "shape": "dodecahedral", "donors": {"O of HO₂": 2, "OH of HO₂": 2, "H₂O": 4}, "the_ligands'_movable_protons_are_on": {"O, bound to the centre": 2}, "free_energy_kJ_per_mol": 9}, {"form": "[La(HO₂)₂(H₂O)₅]⁺", "spin": "singlet", "shape": "square antiprismatic", "donors": {"O of HO₂": 2, "OH of HO₂": 1, "H₂O": 5}, "the_ligands'_movable_protons_are_on": {"O": 1, "O, bound to the centre": 1}, "free_energy_kJ_per_mol": 13}]}, "its_clusters_with_outer_waters": [{"hydrogen_bonds_given_to_the_outer_waters": 11, "hydrogen_bonds_taken_from_them": 6, "ωB97M-V_charge_on_them_e": 0.24, "B3LYP-D4_bonds_to_the_centre_Å": {"O of HO₂": [2.453, 2.507], "OH of HO₂": [2.623, 2.657], "H₂O": [2.637, 2.685, 2.699, 2.699, 2.727]}, "ωB97M-V_chemical_potential_less_that_with_no_outer_waters_kJ_per_mol": -29.7}], "the_first_cluster's_B3LYP-D4_atoms_Å": "La 0.000 0.000 0.000; O 1.055 2.272 0.100; O 1.697 1.621 1.246; O 0.701 -1.481 1.826; O 0.712 -2.426 0.698; O -2.446 -0.939 0.302; O -1.279 1.255 1.999; O -1.267 1.562 -1.800; O 2.092 -0.172 -1.697; O -0.581 -1.530 -2.181; H -3.100 -0.223 0.452; H 0.168 -2.163 -2.237; H -1.808 2.280 -1.383; H -2.241 1.253 1.803; H 2.020 -1.044 -2.146; H 2.669 1.669 1.021; H -0.518 -1.020 -3.028; H -1.038 2.205 1.969; H 1.672 -2.598 0.522; H 1.844 0.513 -2.364; H -1.863 1.099 -2.407; H -2.805 -1.510 -0.415; O 3.144 -0.942 2.772; H 2.245 -1.179 2.404; H 3.307 -1.599 3.463; O -0.619 3.860 1.250; H 0.116 3.339 0.782; H -0.219 4.655 1.630; O -0.295 -0.153 -4.535; H 0.134 -0.697 -5.213; H 0.356 0.542 -4.313; O 4.520 -0.593 -0.592; H 3.697 -0.359 -1.093; H 5.216 -0.679 -1.261; O 1.122 1.911 -3.251; H 0.301 1.970 -2.713; H 1.755 2.534 -2.828; O -3.036 -2.618 -1.807; H -2.144 -2.296 -2.092; H -3.654 -2.280 -2.472; O 4.277 1.932 0.529; H 4.049 2.471 -0.256; H 4.514 1.049 0.164; O 1.851 -2.847 -2.411; H 2.416 -3.100 -1.644; H 2.233 -3.274 -3.192; O 3.268 -2.989 -0.074; H 3.852 -2.196 -0.159; H 3.795 -3.677 0.360; O -2.678 3.429 -0.422; H -1.973 3.761 0.194; H -3.068 4.209 -0.843; O 2.827 3.297 -1.543; H 2.809 4.264 -1.494; H 2.148 2.975 -0.873; O -3.862 1.354 0.918; H -3.614 2.169 0.420; H -4.685 1.554 1.389"}, {"species": "[La(HO₂)₂(OH)(H₂O)₃]", "spin": "singlet", "coordination_number": 8, "shape": "irregular, and nearest to dodecahedral", "bonds_to_the_centre": [{"donor": "O of HO₂", "B3LYP-D4_lengths_Å": [2.414, 2.426], "ωB97M-V_bond_orders": [0.45, 0.44]}, {"donor": "OH of HO₂", "B3LYP-D4_lengths_Å": [2.637, 2.647], "ωB97M-V_bond_orders": [0.21, 0.21]}, {"donor": "OH", "B3LYP-D4_lengths_Å": [2.467], "ωB97M-V_bond_orders": [0.4]}, {"donor": "H₂O", "B3LYP-D4_lengths_Å": [2.633, 2.855, 3.09], "ωB97M-V_bond_orders": [0.25, 0.16, 0.11]}], "ωB97M-V_charges_e": {"La": 1.73, "HO₂, on average": -0.63, "H₂O, on average": 0.04, "OH": -0.58}, "the_ligands'_movable_protons_are_on": {"O, bound to the centre": 2}, "most_positive_proton": {"on": "O", "ωB97M-V_charge_e": 0.428, "B3LYP-D4_bond_length_Å": 0.971}, "ωB97M-V_levels_eV": {"highest filled": -9.288, "lowest empty": 0.502}, "ωB97M-V_dipole_D": 13.42, "ωB97M-V_SMD_solvation_energy_kJ_per_mol": -260.0, "B3LYP-D4_zero_point_energy_kJ_per_mol": 298.2, "symmetry_number": 0.5, "searched": {"relaxations by the learned potential": 352, "constitutions ranked by DFT": 64, "forms that DFT began to relax": 18}, "other_forms": [{"form": "[La(HO₂)₂(OH)(H₂O)₅]", "spin": "singlet", "shape": "capped square antiprismatic", "donors": {"O of HO₂": 1, "OH of HO₂": 2, "H₂O": 5, "OH": 1}, "the_ligands'_movable_protons_are_on": {"O, bound to the centre": 2}, "free_energy_above_it_with_no_outer_waters_kJ_per_mol": {"ωB97M-V": 21.2, "PBE0-D3(BJ)": 25.4, "r²SCAN-D4": 12.9, "LC-ωPBE-D3(BJ)": 29.1}}, {"form": "[La(HO₂)₂(OH)(H₂O)₄]", "spin": "singlet", "shape": "dodecahedral", "donors": {"O of HO₂": 2, "OH of HO₂": 1, "H₂O": 4, "OH": 1}, "the_ligands'_movable_protons_are_on": {"O, bound to the centre": 1, "O": 1}, "free_energy_above_it_with_no_outer_waters_kJ_per_mol": {"ωB97M-V": 16.8, "PBE0-D3(BJ)": 20.5, "r²SCAN-D4": 15.1, "LC-ωPBE-D3(BJ)": 22.4}}], "B3LYP-D4_harmonic_wavenumbers_cm⁻¹": "15i 24 29 44 52 52 57 60 68 77 80 106 186 188 198 200 230 242 250 264 297 312 335 337 354 369 390 413 436 471 872 878 880 976 1251 1255 1570 1575 1588 3112 3249 3724 3725 3759 3815 3822 3825 3836", "B3LYP-D4_atoms_Å": "La 0.000 0.000 0.000; O -2.646 0.069 -0.031; O -1.982 0.707 -1.184; O 0.880 -1.916 -1.202; O 1.599 -0.844 -1.919; O -0.418 -1.350 2.221; O -0.532 2.046 1.920; O 2.833 0.002 1.235; O 1.450 1.985 0.208; H -0.218 1.869 2.819; H 2.855 0.100 2.198; H 0.369 -1.513 2.765; H 1.725 2.512 -0.555; H -1.081 -0.994 2.834; H 0.270 2.351 1.414; H -2.969 0.823 0.493; H 2.510 -0.913 -1.583; H 2.514 0.885 0.888", "forms_compared_with_outer_waters": {"about": "Each is from its own search, and as DFT left it. Their free energies are by ωB97M-V and the learned potential's vibrations, and are unsure by about 10 kJ/mol. ", "forms": [{"form": "[La(HO₂)₂(OH)(H₂O)₃]", "spin": "singlet", "shape": "dodecahedral", "donors": {"OH of HO₂": 2, "O of HO₂": 2, "H₂O": 3, "OH": 1}, "the_ligands'_movable_protons_are_on": {"O, bound to the centre": 2}, "free_energy_kJ_per_mol": 0}, {"form": "[La(HO₂)₂(OH)(H₂O)₅]", "spin": "singlet", "shape": "tricapped trigonal prismatic", "donors": {"O of HO₂": 1, "OH of HO₂": 2, "H₂O": 5, "OH": 1}, "the_ligands'_movable_protons_are_on": {"O, bound to the centre": 2}, "free_energy_kJ_per_mol": 4}]}, "its_clusters_with_outer_waters": [{"hydrogen_bonds_given_to_the_outer_waters": 8, "hydrogen_bonds_taken_from_them": 7, "ωB97M-V_charge_on_them_e": -0.14, "B3LYP-D4_bonds_to_the_centre_Å": {"O of HO₂": [2.46, 2.482], "OH of HO₂": [2.611, 2.657], "OH": [2.479], "H₂O": [2.662, 2.673, 2.704]}, "ωB97M-V_chemical_potential_less_that_with_no_outer_waters_kJ_per_mol": -48.5}], "the_first_cluster's_B3LYP-D4_atoms_Å": "La 0.000 0.000 0.000; O -2.602 -0.397 0.359; O -2.284 0.808 -0.426; O 0.381 -1.876 -1.580; O 0.726 -0.710 -2.405; O -0.013 -2.058 1.688; O 0.276 1.017 2.457; O 2.672 -0.060 0.404; O 0.703 2.208 -0.879; H 0.819 0.462 3.037; H 2.935 0.891 0.449; H 0.838 -1.993 2.181; H 0.138 2.949 -0.596; H -0.733 -2.023 2.360; H 0.654 1.935 2.515; H -2.695 -0.052 1.280; H 1.717 -0.704 -2.357; H 3.043 -0.400 -0.446; O -2.455 0.845 2.893; H -1.479 0.958 2.821; H -2.822 1.640 2.448; O 2.393 -3.521 -2.259; H 1.584 -2.993 -2.007; H 2.175 -3.929 -3.110; O 3.828 0.913 -3.988; H 4.602 1.480 -3.856; H 3.047 1.472 -3.731; O 2.551 -1.643 2.642; H 2.643 -1.089 3.431; H 2.704 -1.034 1.879; O -2.186 -1.906 3.409; H -2.009 -2.051 4.351; H -2.436 -0.962 3.339; O -2.056 -2.574 -2.448; H -1.136 -2.324 -2.152; H -1.925 -3.090 -3.256; O 2.872 2.657 0.388; H 3.500 3.170 -0.141; H 2.021 2.531 -0.189; O 3.444 -0.950 -2.055; H 3.363 -1.885 -2.339; H 3.720 -0.387 -2.820; O 1.265 3.518 2.358; H 1.666 3.951 3.127; H 2.001 3.340 1.715; O -3.015 2.844 1.049; H -3.881 3.183 0.781; H -2.798 2.085 0.417; O 1.599 2.329 -3.332; H 1.663 3.265 -3.571; H 1.233 2.316 -2.384; O -0.761 4.415 0.571; H -1.576 3.905 0.780; H -0.119 4.174 1.271"}], "run_times": ["a search by a learned potential (OrbMol-v2, with a cheap continuum), with single points by B3LYP-D4 in C-PCM water in PySCF, 2 runs (3 to 28 atoms): 18 to 925 s each on 8 vCPUs (AMD EPYC).", "relaxation of the likeliest forms by B3LYP-D4 in C-PCM water, in PySCF, 5 runs (22 to 28 atoms): 243 to 1,323 s each on 8 vCPUs (AMD EPYC, Intel Xeon).", "a search by a learned potential (OrbMol-v2, with a cheap continuum), with single points and forces by B3LYP-D4 in C-PCM water in PySCF, 3 runs (28 to 31 atoms): 941 to 1,154 s each on 8 vCPUs (AMD EPYC, Intel Xeon).", "relaxation of the likeliest forms by B3LYP-D4 in C-PCM water, in PySCF, 3 runs (30 to 31 atoms): 1,242 to 2,411 s each on 16 vCPUs (AMD EPYC, Intel Xeon).", "a search by a learned potential (OrbMol-v2, with a cheap continuum and a closed-shell stand-in for the centre), with single points by B3LYP-D4 in C-PCM water in PySCF (28 atoms): 1,459 s on 8 vCPUs (AMD EPYC).", "a search by a learned potential (OrbMol-v2, with a cheap continuum and a closed-shell stand-in for the centre), with single points and forces by B3LYP-D4 in C-PCM water in PySCF, 3 runs (28 to 30 atoms): 989 to 2,092 s each on 8 vCPUs (AMD EPYC, Intel Xeon).", "relaxation of the likeliest forms by B3LYP-D4 in C-PCM water, in PySCF (3 atoms): 17 s on 4 vCPUs (AMD EPYC).", "vibrations by B3LYP-D4 in C-PCM water, in PySCF (3 atoms): 5 s on 4 vCPUs (AMD EPYC).", "def2-TZVPD single points in PySCF, in four functionals in SMD water, and in ωB97M-V also in C-PCM and a vacuum, 19 runs (3 to 28 atoms): 11 to 1,331 s each on 4 vCPUs (AMD EPYC, Intel Xeon).", "vibrations by B3LYP-D4 in C-PCM water, in PySCF, 6 runs (18 to 25 atoms): 304 to 820 s each on 16 vCPUs (AMD EPYC).", "a search of outer waters by a learned potential (OrbMol-v2, with a cheap continuum), 5 runs (54 to 61 atoms): 927 to 1,143 s each on 32 vCPUs (AMD EPYC).", "relaxation with outer waters by B3LYP-D4 in C-PCM water, in PySCF, 10 runs (54 to 61 atoms): 971 to 1,489 s each on 16 vCPUs (AMD EPYC, Intel Xeon).", "a search of outer waters by a learned potential (OrbMol-v2, with a cheap continuum), with a closed-shell stand-in for the centre, 5 runs (54 to 61 atoms): 915 to 2,045 s each on 32 vCPUs (AMD EPYC, Intel Xeon).", "def2-TZVPD single points in PySCF, in three functionals in SMD water, 4 runs (55 to 61 atoms): 801 to 1,113 s each on 32 vCPUs (AMD EPYC, Intel Xeon).", "vibrations with outer waters by B3LYP-D4 in C-PCM water, in PySCF, 5 runs (54 to 58 atoms): 1,542 to 3,125 s each on 32 vCPUs (AMD EPYC, Intel Xeon).", "def2-TZVPD single points in PySCF, in three functionals in SMD water (54 atoms): 1,437 s on 16 vCPUs (Intel Xeon)."]}